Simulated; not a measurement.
{"formula": "WMo2Te2Se4", "space_group": "P3m1", "property": "Pockels effect", "method": {"name": "r²SCAN perturbation theory for χ⁽²⁾, the Raman tensors and the Born charges, and r²SCAN+rVV10 finite displacements for the vibrations at Γ, in a clamped cell at 0 K and at low optical frequency", "program": "The DFT code, with our own scripts for combining those by Veithen, Gonze and Ghosez's formula", "known_error": "The error of these figures isn't known, since our tests against measurement counted no such run."}, "notes": ["The values leave out spin–orbit coupling.", "The remaining notes are on the crystal's structure and ground state.", "Without spin–orbit coupling, a narrow gap in r²SCAN+rVV10 of a compound of Sb, Te, Hg or Tl can be too wide as well as too narrow."], "caution": "Some of these results are doubtful; see the notes after them.", "values": {"largest_r_pm_per_V": null, "largest_n3r_pm_per_V": null, "largest_n3r_over_the_permittivity_along_the_field_pm_per_V": null}, "structure": {"cell": {"a": 3.375, "c": 20.889}, "sites": [["W", "1a", 0, 0, 0], ["Mo", "1a", 0, 0, 0.3604], ["Mo", "1b", "1/3", "2/3", 0.689], ["Te", "1b", "1/3", "2/3", 0.2714], ["Te", "1b", "1/3", "2/3", 0.4494], ["Se", "1a", 0, 0, 0.6107], ["Se", "1a", 0, 0, 0.7673], ["Se", "1b", "1/3", "2/3", 0.0785], ["Se", "1b", "1/3", "2/3", 0.9215]], "relaxed_in": "r²SCAN+rVV10", "starting_structure": "a calculated one from the Alexandria database"}, "ground_state": {"method": "r²SCAN+rVV10", "program": "dft", "energy_above_hull_meV_per_atom": 39, "magnetic_order": "none"}, "notes_on_the_results": {"notes": ["This run failed a check, so its figures are only in these notes, as calculated, and aren't given as values. In r²SCAN+rVV10 the least direct gap is only 0.68 eV, under our limit of 0.7 eV, below which a response of third order depends strongly on the gap, and may not be converged.", "The electrons' response keeps r²SCAN's own gap, which is about 0.9 eV on its k-mesh, though a mesh can miss the band edges. The cell is clamped, as above its acoustic resonances, so the part that a piezoelectric strain adds is left out.", "r in pm/V, with its electrons' and its ions' parts in brackets, and x along a and z along c: r₃₃ = −1.94 (−1.89, −0.05), r₅₁ = +0.47 (+0.45, +0.02), r₁₃ = +0.18 (+0.17, +0.01), r₂₂ = +0.16 (+0.17, −0.01), and symmetry gives the rest.", "The largest coefficient for any polarisation of the light and direction of the field is 1.94 pm/V, for light polarised along c and a field along c. The clamped permittivity along that field is 6.23.", "Of that coefficient, taken as positive, the electrons give +1.89 pm/V and the ions +0.05. The ions' largest parts come from the vibrations at 28 cm⁻¹ (+0.05 pm/V, with its kinetic energy 37% on Te, 27% on W, 22% on Se and 14% on Mo), 177 cm⁻¹ (−0.02 pm/V, with 100% on Te) and 297 cm⁻¹ (+0.02 pm/V, with 72% on Mo and 27% on Te).", "The electrons' refractive index n at low frequency is 4.071 for light polarised across c and 2.484 along it. A field E changes the refractive index n by −n³rE/2.", "The product n³r reaches 29.7 pm/V, for about the same light and field as r.", "The ratio of n³r to the clamped permittivity along the field reaches 4.77 pm/V, for about the same light and field as r.", "The remaining notes are on the crystal's structure and ground state.", "In a separate calculation of its elastic constants at 0 K, a strain lowered the structure's energy, so it came out mechanically unstable. These values are for it undistorted."]}, "run_times": {"this_property": ["r²SCAN DFPT Raman tensors and χ⁽²⁾ with their ground state (9 atoms, 98 k-points, 588-point k-mesh for the density and further k-points of its own for the field's response): 20 min on 16 vCPUs (Intel Xeon).", "r²SCAN+rVV10 finite-difference Γ-point phonons with their ground state (9 atoms, 242 k-points): 2.7 min on 16 vCPUs (Intel Xeon).", "r²SCAN DFPT permittivity and Born charges with their ground state (9 atoms, 242 k-points, further k-points of its own for the field's response): 69 s on 16 vCPUs (Intel Xeon).", "Together these used 6.4 vCPU-hours."]}}